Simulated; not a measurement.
{"formula": "Ca8Pd3Ag2", "space_group": "Cmmm", "property": "Bader charges", "method": {"name": "r²SCAN, with Bader's analysis of the density", "program": "our DFT code", "known_error": "In our tests on over 100 crystals, our DFT code's and VASP's mean charges of an element differed by 0.01 e in the median, and by about 0.3 e at most, in perchlorates, where our DFT code's match a calculation with all the electrons."}, "notes": ["Sites are numbered by element in the order of the structure's list, and are given only where an element's atoms differ by 0.05 e or more.", "A Bader charge is not an oxidation state: in a salt it's usually smaller, and in an alloy it also counts how the atoms share the space.", "Our own script averages the atoms' charges, and gives any maximum of the density on a bond between two like atoms of a non-metal or metalloid to those atoms.", "Electrons between the atoms, as in an electride, count as an atom's unless the density has a maximum there."], "structure": {"cell": {"a": 10.096, "b": 14.39, "c": 5.066}, "sites": [["Ca", "4i", 0, 0.1197, 0], ["Ca", "4i", 0, 0.3815, 0], ["Ca", "8q", 0.2486, 0.3812, 0.5], ["Pd", "2c", 0.5, 0, 0.5], ["Pd", "4g", 0.2514, 0, 0], ["Ag", "4j", 0, 0.2522, 0.5]], "relaxed_in": "r²SCAN", "starting_structure": "a calculated one from the Alexandria database"}, "values": {"mean_charges_e": {"Ca": 1.27, "Pd": -1.99, "Ag": -2.08}, "charges_of_unlike_sites_e": {"Pd1": -1.56, "Pd2": -2.21}, "mean_basin_volumes_Å3": {"Ca": 17.3, "Pd": 41.5, "Ag": 52.5}}, "ground_state": {"method": "r²SCAN", "program": "our DFT code", "energy_above_hull_meV_per_atom": 82, "magnetic_order": "none"}, "run_times": {"this_property": ["Our DFT code, r²SCAN single point with Bader charges (13 atoms, 250 k-points): 22 s on 16 vCPUs (Intel Xeon)."]}}